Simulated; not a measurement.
{"formula": "La4Bi2PN2", "space_group": "C2/m", "property": "electric field gradients and quadrupole couplings", "method": {"name": "r²SCAN+rVV10", "program": "dft", "known_error": "In our tests on 74 crystals, 83 quadrupole couplings of various elements lay typically 10% from the measured ones, and within 25% four times in five, though small ones can be far off."}, "notes": ["The gradients are for atoms at rest. Vzz is the tensor's principal value of largest size. A coupling is the size of eQVzz/h, for the isotope's tabulated quadrupole moment Q (Stone, IAEA, INDC(NDS)-0833, 2021, and for Bi arXiv:2503.19488). A site's number counts its element's sites in the structure's order. The gradients are calculated with harder PAW data than usual, which can change the gradients at elements other than Bi by about a tenth.", "Spin–orbit coupling is left out, which can move the gradients at and beside Bi. In our tests it moved some heavy elements' by next to nothing, and Bi's in Bi₂Se₃ by over half."], "caution": "Some of these results are doubtful; see the notes after them.", "structure": {"cell": {"a": 15.838, "b": 4.214, "c": 8.941, "beta": 116.03}, "sites": [["La", "4i", 0.2175, 0, 0.1335], ["La", "4i", 0.4758, 0, 0.2039], ["Bi", "4i", 0.1026, 0, 0.549], ["P", "2a", 0, 0, 0], ["N", "4i", 0.3238, 0, 0.0163]], "relaxed_in": "r²SCAN+rVV10", "starting_structure": "a calculated one from the Alexandria database"}, "values": {"sites": {"La1": {"Vzz_1e21_V_per_m2": 15.1, "asymmetry": 0.09, "isotope": "139La", "quadrupole_coupling_size_MHz": 75.0, "highest_NQR_line_MHz": 16.1}, "La2": {"Vzz_1e21_V_per_m2": -8.33, "asymmetry": 0.69, "isotope": "139La", "quadrupole_coupling_size_MHz": 41.5, "highest_NQR_line_MHz": 8.44}, "Bi": {"Vzz_1e21_V_per_m2": -75.3, "asymmetry": 0.95, "Vzz_axis": "at 85° to its shortest bond (to Bi)", "isotope": "209Bi", "quadrupole_coupling_size_MHz": 769, "highest_NQR_line_MHz": 118}, "P": {"Vzz_1e21_V_per_m2": 1.26, "asymmetry": 0.84}, "N": {"Vzz_1e21_V_per_m2": -1.17, "asymmetry": 0.02, "isotope": "14N", "quadrupole_coupling_size_MHz": 0.579, "highest_NQR_line_MHz": 0.437}}}, "ground_state": {"method": "r²SCAN+rVV10", "program": "dft", "energy_above_hull_meV_per_atom": 105, "magnetic_order": "none"}, "notes_on_the_results": {"notes": ["By Löwdin's projections, Bi's p orbital along the axis of Vzz holds 1.42 electrons, and the two across it 1.09 each on average. These counts move charge from anions to cations, so they compare only between sites with like neighbours, and to about 0.03 electron. In our tests such counts followed large changes of a gradient, but not always those of about 10%.", "At La1, La2, P and N, a coarser mesh of k-points may change the gradient by up to a quarter, or by 0.04 × 10²¹ V/m² where it is small.", "Where the asymmetry is near 1, Vzz's sign and axis say little."]}, "run_times": {"this_property": ["r²SCAN+rVV10 single point with electric field gradients, 2 runs (9 atoms, 800 eV cutoff): 64 s (756 k-points) and 2.7 min (1,620 k-points) on 16 vCPUs (AMD EPYC).", "r²SCAN+rVV10 single point (9 atoms, 384 k-points): 19 s on 16 vCPUs (AMD EPYC).", "Together these used 65 vCPU-minutes."]}}